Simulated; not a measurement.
{"material": "amorphous Bi₃₅La₅Te₆₀ oxide", "family": "optical oxide films and glasses", "design": {"base": "Te", "second": "La", "second_percent": 5, "third": "Bi", "third_percent": 35, "fourth": null, "fourth_percent": 0}, "nominal_atomic_percent": {"Bi": 12.5, "La": 1.79, "O": 64.29, "Te": 21.43}, "method": "One cell of this glass, which learned potentials quenched from the melt and DFT then relaxed. One cell's values scatter about the glass's. Springs kept the hot anions from pairing. So fast a quench leaves more disorder than a real glass has, and the composition may really crystallise or unmix. VASP then calculated the cells in r²SCAN+rVV10 at one k-point, without spin. A cell counts as relaxed if no force is over 0.15 eV/Å. A learned potential proposes how the ions follow a strain or a field, and directions in which it slides are pinned. That can leave one cell's modulus a fifth too high. The moduli are Voigt's averages, an upper bound. Neighbours are counted within 1.32 times the cation's usual distance to its three nearest anions, and their means are over the cations. The mean bond length averages each kind of bond's median. The formation energy is from the elements' crystals and molecules, whose runs had their own cutoff and k-meshes, with no correction. ε∞ and the Born charges are plain r²SCAN's. ε∞ and the Born charges are from our DFT code, by perturbation theory on a 3×3×3 mesh, and the ions' part of κ from its r²SCAN+rVV10 forces at one k-point. For the charges and the ions' part, our DFT code first relaxed each cell's atoms and volume again, in r²SCAN+rVV10. ε∞, the other values and any relaxed structure shown are of the cells as VASP had relaxed them. The spectrum is VASP's r²SCAN+U, with a U of 3 eV on La's 4f shell, in Dudarev's form. It is of independent electrons on a 2×2×2 mesh, with the empty bands raised by HSE06's shift from r²SCAN+U's levels. Tauc's line is fitted where α is 30,000 to 200,000 per cm, and no gap is given where it ends well below the cells' lowest transitions. The index is at 633 nm, from our DFT code's ε∞, with that spectrum's dispersion.", "check_against_measurements": {"summary": "Against measurements on dense films and bulk glasses of oxides and oxynitrides, this method's mean error, and its root-mean-square error in a change, were: density 1% low and 5% (45 cases); Young's modulus 18% low and 21% (29 cases); index 1% high and 3% (34 cases); dielectric constant κ 3% low and 37% (76 cases); Tauc gap 13% low and 23% (31 cases, and 1 with no value). Over amorphous materials of all sorts, they were 1% high and 2% for 50 bond lengths, and 1% high and 13% for 53 coordination numbers. No formation energy or thermal conductivity was compared. Those cases had ε∞, the Born charges and the forces from VASP, so the index and κ with our DFT code's haven't been compared with measurements. Those cases had no U on La, so the Tauc gap and the index with it haven't been compared with measurements.", "properties": {"density": {"bar": "met", "least_change_taken_as_resolved": "12%"}, "Young's modulus": {"bar": "missed, with an error in a change of 21% (23% among films), against a bar of 11% and 64% for predicting no change", "least_change_taken_as_resolved": "26%"}, "refractive index": {"bar": "missed, with an error in a change of 4.1% among films, against a bar of 3.5% and 19% for predicting no change", "least_change_taken_as_resolved": "7%"}, "dielectric constant κ": {"bar": "missed, with an error in a change of 37% (45% among films), against a bar of 15% and 90% for predicting no change", "least_change_taken_as_resolved": "57%"}, "Tauc gap": {"bar": "missed, with an error in a change of 23%, against a bar of 9% and 39% for predicting no change", "least_change_taken_as_resolved": "26%"}, "mean bond length": {"bar": "missed, with an error in a change of 2.7% among films, against a bar of 2% and 22% for predicting no change", "least_change_taken_as_resolved": "4%"}, "mean coordination number": {"bar": "missed, with an error in a change of 13% (15% among films), against a bar of 10% and 69% for predicting no change", "least_change_taken_as_resolved": "17%"}}}, "doubts": ["Our DFT code's relaxation rearranged it, moving an atom by 1.5 Å, so the ions' part of its κ is of a different structure from its other values."], "atoms_in_the_cell": {"Bi": 12, "La": 2, "O": 63, "Te": 21}, "density_g_per_cm3": 6.526, "youngs_modulus_gpa": null, "mean_coordination": 4.743, "mean_bond_length_angstrom": 2.167, "formation_energy_ev_per_atom": -1.343, "static_dielectric_constant": 24.17, "refractive_index": 2.228, "tauc_gap_ev": 3.196, "bulk_modulus_gpa": null, "shear_modulus_gpa": null, "electronic_dielectric_constant": 4.664, "hse06_gap_between_levels_at_gamma_ev": 3.578, "failures": [], "structure_from_the_learned_potential": {"cubic_cell_side_angstrom": 11.797, "positions_angstrom": {"Bi": [[2.093, 4.467, 10.389], [10.461, 8.304, 6.636], [2.847, 2.055, 5.514], [2.677, 8.033, 5.314], [6.384, 2.232, 4.756], [9.462, 10.866, 10.469], [8.603, 9.757, 3.532], [4.394, 10.986, 1.502], [7.979, 4.372, 1.281], [4.881, 10.802, 6.529], [9.88, 5.692, 9.878], [0.023, 5.073, 7.299]], "La": [[10.163, 2.003, 3.892], [6.436, 7.701, 11.541]], "O": [[0.745, 2.198, 3.529], [9.706, 10.383, 0.878], [10.488, 0.876, 9.059], [11.058, 5.835, 2.702], [8.733, 10.036, 5.74], [11.2, 5.97, 11.687], [3.824, 3.729, 0.236], [11.245, 6.914, 8.131], [10.703, 9.66, 8.526], [3.387, 2.134, 3.309], [5.944, 0.589, 2.962], [7.887, 7.394, 9.532], [5.334, 7.597, 9.301], [6.845, 11.487, 7.342], [7.371, 3.033, 6.637], [4.711, 10.436, 8.626], [9.857, 2.945, 1.549], [11.676, 4.558, 9.393], [8.628, 7.083, 6.887], [0.915, 8.884, 6.22], [4.6, 1.118, 6.147], [9.477, 4.473, 7.737], [3.92, 3.966, 5.438], [7.899, 2.44, 3.146], [11.725, 10.631, 10.809], [6.004, 0.233, 0.405], [6.731, 2.67, 0.883], [7.21, 8.125, 4.099], [4.202, 4.541, 9.568], [10.766, 1.458, 6.211], [1.56, 2.379, 10.522], [4.148, 1.271, 10.123], [8.993, 1.08, 11.369], [1.642, 10.205, 8.511], [9.003, 3.896, 11.124], [10.337, 8.338, 10.742], [9.902, 4.265, 4.486], [2.128, 6.177, 6.294], [1.21, 8.369, 0.189], [4.66, 6.585, 4.97], [6.282, 4.446, 3.972], [6.344, 5.128, 11.602], [2.597, 11.089, 5.933], [6.143, 9.262, 1.768], [8.723, 6.972, 0.72], [10.968, 6.468, 5.307], [1.704, 4.483, 2.281], [11.496, 0.939, 1.012], [4.414, 10.396, 11.157], [10.521, 11.368, 3.275], [2.192, 4.191, 8.028], [3.88, 8.409, 7.179], [8.187, 0.778, 5.065], [5.411, 6.668, 2.353], [1.69, 6.866, 3.569], [3.262, 8.877, 2.083], [1.316, 0.986, 7.705], [2.717, 6.667, 8.891], [2.722, 0.523, 0.697], [6.661, 5.621, 7.707], [7.073, 9.942, 10.567], [3.968, 7.585, 11.448], [9.989, 8.224, 3.675]], "Te": [[10.302, 2.424, 11.573], [4.541, 5.087, 3.831], [5.801, 11.363, 10.207], [5.312, 3.624, 10.892], [7.009, 7.559, 7.906], [0.79, 5.269, 3.799], [8.056, 4.782, 6.522], [1.951, 2.482, 2.107], [2.653, 7.463, 0.993], [11.461, 1.94, 7.905], [0.254, 9.056, 9.776], [5.492, 8.296, 3.318], [10.557, 7.53, 0.717], [7.325, 1.037, 1.733], [3.521, 5.481, 7.543], [8.579, 11.695, 6.684], [9.597, 6.177, 3.994], [2.443, 0.677, 10.585], [11.384, 10.96, 1.615], [3.658, 8.487, 9.108], [0.969, 10.804, 6.845]]}}, "structure_relaxed_by_dft": {"cubic_cell_side_angstrom": 11.809, "positions_angstrom": {"Bi": [[1.949, 4.389, 10.456], [10.443, 8.356, 6.593], [2.886, 1.996, 5.181], [2.7, 7.963, 5.373], [6.43, 2.32, 4.743], [9.6, 10.967, 10.431], [8.577, 9.776, 3.517], [4.463, 10.997, 1.594], [7.939, 4.276, 1.48], [4.912, 10.79, 6.518], [9.808, 5.703, 9.983], [11.754, 5.129, 7.34]], "La": [[10.269, 2.025, 3.942], [6.397, 7.645, 11.701]], "O": [[0.857, 1.795, 3.325], [9.78, 10.389, 0.841], [10.6, 0.815, 9.02], [11.164, 6.001, 2.759], [8.657, 10.152, 5.714], [11.167, 5.988, 11.766], [3.794, 3.644, 0.308], [11.269, 7.008, 8.138], [10.718, 9.659, 8.524], [3.436, 2.0, 3.024], [6.078, 0.53, 3.015], [7.828, 7.3, 9.727], [5.304, 7.56, 9.389], [6.845, 11.634, 7.321], [7.219, 3.342, 6.6], [4.714, 10.475, 8.649], [9.923, 2.945, 1.565], [11.626, 4.585, 9.445], [8.597, 7.213, 7.09], [0.897, 8.854, 6.147], [4.638, 1.037, 5.864], [9.418, 4.594, 7.729], [4.021, 3.86, 5.094], [7.991, 2.434, 3.103], [11.762, 10.595, 10.766], [6.095, 0.134, 0.453], [6.738, 2.593, 0.905], [7.213, 8.118, 4.125], [4.137, 4.616, 9.711], [10.951, 1.554, 6.25], [1.488, 2.272, 10.429], [4.1, 1.344, 10.157], [9.038, 1.14, 11.327], [1.641, 10.083, 8.46], [8.987, 3.916, 11.177], [10.348, 8.312, 10.742], [9.972, 4.287, 4.319], [2.167, 6.121, 6.396], [1.201, 8.418, 0.234], [4.731, 6.505, 4.764], [6.311, 4.409, 3.61], [6.243, 5.101, 11.777], [2.661, 10.969, 5.931], [6.104, 9.348, 1.881], [8.734, 7.047, 0.798], [10.813, 6.442, 5.423], [1.639, 4.396, 2.353], [11.516, 0.899, 0.85], [4.294, 10.579, 11.2], [10.436, 11.454, 3.218], [2.139, 4.205, 8.174], [3.948, 8.357, 7.252], [8.298, 0.977, 5.181], [5.487, 6.763, 2.249], [1.779, 6.786, 3.663], [3.252, 8.919, 2.153], [1.438, 0.875, 7.71], [2.709, 6.698, 8.97], [2.633, 0.59, 0.738], [6.605, 5.812, 7.711], [6.896, 9.846, 10.528], [3.951, 7.7, 11.529], [10.002, 8.274, 3.765]], "Te": [[10.312, 2.505, 11.588], [4.558, 5.051, 3.562], [5.791, 11.349, 10.243], [5.27, 3.64, 10.975], [7.001, 7.699, 8.127], [0.805, 5.221, 3.81], [8.009, 5.04, 6.55], [1.951, 2.325, 1.872], [2.633, 7.527, 1.04], [11.661, 1.904, 7.963], [0.221, 8.986, 9.753], [5.484, 8.26, 3.394], [10.558, 7.582, 0.735], [7.4, 0.985, 1.733], [3.497, 5.459, 7.724], [8.596, 11.764, 6.714], [9.622, 6.196, 3.956], [2.46, 0.617, 10.582], [11.397, 11.018, 1.634], [3.666, 8.506, 9.152], [1.018, 10.761, 6.82]]}}, "notes_on_the_results": {"why_null": "Values of youngs_modulus_gpa, bulk_modulus_gpa and shear_modulus_gpa that aren't known to be sound are left out."}, "run_times": ["r²SCAN response to a field in our DFT code, 8 runs (98 to 101 atoms): 36 to 52 s each on one H100.", "r²SCAN+rVV10 relaxation in our DFT code, 4 runs (98 to 101 atoms): 78 to 191 s each on 8 vCPUs (AMD EPYC, Intel Xeon).", "r²SCAN+rVV10 force constants in our DFT code, along moves proposed by the learned potential PET-MAD-S 1.6, 4 runs (98 to 101 atoms): 178 to 344 s each on 8 vCPUs (AMD EPYC, Intel Xeon)."]}